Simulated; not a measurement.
{"formula": "HfCo2Si2", "space_group": "I4/mmm", "property": "core-level shift in X-ray photoemission", "of": {"line": "Hf 4f", "reference": "hafnium, in space group 194"}, "method": {"name": "r²SCAN without spin–orbit coupling, with a core electron lifted to the Fermi level on one atom in a supercell of 45 atoms, and the valence electrons relaxed (ΔSCF). Our own script subtracts the reference crystal's result", "program": "VASP 6.6.1", "known_error": "In our tests on 43 lines of metals it missed the measured shifts by 0.3 eV on average, and Pd's and Pt's in intermetallics were about 0.6 too high."}, "notes": ["A positive shift is a higher binding energy than the reference's. The initial-state part is from the level's depth in the ground state, and the screening part is positive where the hole is screened less well than in the reference. Satellites, vibrations and surfaces are left out.", "The level's depth is from the crystal's own cell, and the screening part from two runs of the supercell with the same settings, with the hole and without. There the hole's atom is a species of its own, and the others may have softer PAW files.", "The reference was calculated at its measured structure."], "values": {"binding_energy_from_the_fermi_level_eV": 14.84, "binding_energy_shift_eV": 0.64, "initial_state_part_eV": 0.58, "screening_part_eV": 0.07, "counted_from": "the Fermi level", "reference_counted_from": "the Fermi level"}, "structure": {"cell": {"a": 3.7, "c": 9.545}, "sites": [["Hf", "2a", 0, 0, 0], ["Co", "4d", 0, 0.5, 0.25], ["Si", "4e", 0, 0, 0.3782]], "relaxed_in": "r²SCAN", "starting_structure": "a calculated one from the Materials Project"}, "ground_state": {"method": "r²SCAN", "program": "our DFT code", "energy_above_hull_meV_per_atom": 0, "magnetic_order": "none"}, "run_times": {"this_property": ["VASP, r²SCAN ground state with its core levels, 2 runs: 29 s (2 atoms, 5,733 k-points) and 2.0 min (5 atoms, 1,600 k-points) on 16 vCPUs (AMD EPYC).", "VASP, r²SCAN ΔSCF core-level binding energy from a ground state and a core-hole run, 2 runs: 8.0 min (36 atoms, 48 k-points) and 12 min (45 atoms, 45 k-points) on 16 vCPUs (AMD EPYC).", "Together these used 6.0 vCPU-hours.", "Its runs, timed or not, include those on its reference."]}}